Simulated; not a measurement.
{"formula": "Mg6SnO8", "space_group": "Fm-3m", "property": "point defect", "of": {"defect": "Mg vacancy"}, "method": {"name": "HSE06 supercell at one k-point, with the atoms held where r²SCAN left them after a search in PBEsol, and corrected for its size", "program": "VASP 6.6.1, with our DFT code for the band gap and the permittivities, and pydefect 0.10.1 for the correction", "known_error": "This sort of defect wasn't checked systematically, but donors' levels deeper than 0.1 eV were 0.3 eV from measured ones on average, and anion vacancies' 0.5 eV; it binds localised holes less deeply than our study in r²SCAN, by up to 2 eV in the widest gaps."}, "notes": ["VASP then ran HSE06 on six of the defect's structures and on the perfect cell, with the atoms held. Those are the states that were stable in r²SCAN or might become so, and the hybrid hasn't tested any other charge. The valence-band top is the perfect cell's highest level, moved by r²SCAN's step from its k-point to the true top, and the gap of 5.6 eV is HSE06's by our DFT code. These values leave out spin–orbit coupling, which hardly changes the ground state's gap.", "At a charge of 0 or above, the vacancy's holes can bond the anions around it in many ways. So further starting structures brought those anions together, or moved one towards the empty site. The most promising new structures, if any, were also relaxed in r²SCAN, and count where it finds them clearly lower. A still lower one isn't ruled out.", "Only the nearest neighbours are listed, so longer bonds may be left out.", "The remaining notes are on the crystal's structure and ground state.", "The gap in r²SCAN is typically 20 to 30% too narrow, by our tests."], "caution": "Some of these results are doubtful; see the notes after them.", "structure": {"cell": {"a": 8.537}, "sites": [["Mg", "24d", 0, 0.25, 0.25], ["Sn", "4a", 0, 0, 0], ["O", "8c", 0.25, 0.25, 0.25], ["O", "24e", 0.2391, 0, 0]], "relaxed_in": "r²SCAN", "starting_structure": "a guess, made by putting other elements into a known structure and scaling its cell"}, "values": {"host_band_gap_eV": 5.57, "stable_charges": [2, 1, -1, -2], "transition_levels": [{"charges": "+2/+1", "above_valence_band_eV": 0.52, "below_conduction_band_eV": 5.06}, {"charges": "+1/-1", "above_valence_band_eV": 0.81, "below_conduction_band_eV": 4.76}, {"charges": "-1/-2", "above_valence_band_eV": 1.19, "below_conduction_band_eV": 4.38}]}, "ground_state": {"method": "r²SCAN", "program": "our DFT code", "energy_above_hull_meV_per_atom": 64, "magnetic_order": "none"}, "notes_on_the_results": {"notes": ["The perfect crystal gains by a distortion that a defect or a carrier set off in another calculation, so it is probably unstable at 0 K, and these numbers are for the undistorted form.", "Charges from +4 to −2 were calculated, in a supercell of 90 atoms whose images lie 10.5 Å apart. There, at one mean-value k-point, away from Γ, VASP relaxed 38 defect structures with PBEsol, and then, with r²SCAN, the best at each charge that the defect held. A relaxation stops, often at its first step in the second functional, once it is predicted to gain under 4 meV more in the first or 8 meV in the second, and that gain is counted. One that runs out of steps may have up to 50 meV left. The size correction (after Kumagai and Oba) uses a static permittivity of 9.7.", "A hybrid can put a charge's structures and spins in another order than r²SCAN does, and tends to favour bonds between anions. So any other one that r²SCAN had relaxed was to be repeated too, if by r²SCAN's differences of energy it would come within 0.2 eV of being stable in HSE06, within 0.5 eV at a charge that HSE06 hadn't yet run, or within 0.8 eV where it has more such bonds than r²SCAN's choice. That added one run, at a charge of +2. For the charge of +2, a state with one more such bond and no unpaired electron lies 0.33 eV below the first one that HSE06 ran, and takes its place. r²SCAN had put it about as low as its own choice.", "As the Fermi level rises through the gap, the defect's charge goes from +2 to +1, then −1, then −2. (+2/+1) lies 0.52 eV above the valence-band top and 5.06 eV below the conduction-band bottom. (+1/−1) lies 0.81 eV above the valence-band top and 4.76 eV below the conduction-band bottom. It takes more than one electron at once (negative U), and there the charge 0 lies 0.61 eV higher. (−1/−2) lies 1.19 eV above the valence-band top and 4.38 eV below the conduction-band bottom.", "Counting from the valence-band top, the study from r²SCAN's energies, in the same gap, has (+2/−1) unsettled at 0.42 eV; (−1/−2) at 2.01 eV. That study's energy at a charge of −1 isn't plain r²SCAN's, whose self-interaction tends to spread a carrier. The trapped hole's energy is taken from its orbital, as calculated in the same structure without that carrier. Not all of that study's levels are settled.", "At a charge of −2, its 6 nearest O (at first 2.14 Å away) move about 0.15 Å outwards. At a charge of −1, with one unpaired electron and 64% of the atoms' spin on one O, its 6 nearest O (at first 2.14 Å away) move about 0.15 Å outwards. At a charge of +1, with one unpaired electron and 95% of the atoms' spin on two O, one O atom nearby moves 1.2 Å, and then has 1 O at 1.34 Å. At a charge of +2, one O atom nearby moves 1.9 Å, into the empty site, and then has 2 O at 1.47 to 1.52 Å.", "At a charge of +2, HSE06 leaves a force of 1.3 eV/Å, net of any in the perfect cell, on an atom, so that state might gain up to some tenths of an eV by relaxing. With self-interaction taken out, the study in r²SCAN traps a hole 2.01 eV from the valence-band top, at a charge of −1. Methods can differ by half an eV or more on such a carrier, even on one structure.", "In the study in r²SCAN, the last hole at a charge of +2 is bound hardly more deeply, if at all, than one that traps itself in the perfect crystal, which gains 0.51 eV with its self-interaction avoided. So it may belong or pass to the host, and that charge may not be stable. HSE06 often makes so wide a gap too narrow, by a few tenths of an eV or, in the widest, by over 2 eV, so levels may lie further from one edge or both than is given, and one just inside the true gap may be missed."]}, "run_times": {"this_property": ["Our DFT code, HSE06 single point with band energies (15 atoms, 3×3×3 k-mesh, bands at 1 k-point): 12 s on 16 vCPUs (AMD EPYC).", "Our DFT code, r²SCAN single point with band energies (15 atoms, 5×5×5 k-mesh, bands at 4 k-points): 4 s on 4 vCPUs (AMD EPYC).", "Our DFT code, r²SCAN DFPT Γ-point phonons, permittivity and Born charges with their ground state (15 atoms, 4×4×4 k-mesh, further k-points of its own for the field's response): 16 s on 16 vCPUs (AMD EPYC).", "pydefect, finite-size charge corrections, 50 runs: 2 to 5 s each on 4 vCPUs (AMD EPYC), summing to 2.1 min.", "Its runs, timed or not, include those on the perfect crystal, and the semilocal search for the defect's structures."]}}